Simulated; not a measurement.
{"formula": "CaNi2Si2", "space_group": "I4/mmm", "property": "Bader charges", "method": {"name": "r²SCAN, with Bader's analysis of the density", "program": "our DFT code", "known_error": "In our tests on over 100 crystals, our DFT code's and VASP's mean charges of an element differed by 0.01 e in the median, and by about 0.3 e at most, in perchlorates, where our DFT code's match a calculation with all the electrons."}, "notes": ["A Bader charge is not an oxidation state: in a salt it's usually smaller, and in an alloy it also counts how the atoms share the space.", "Our own script averages the atoms' charges, and gives any maximum of the density on a bond between two like atoms of a non-metal or metalloid to those atoms.", "Electrons between the atoms, as in an electride, count as an atom's unless the density has a maximum there."], "structure": {"cell": {"a": 3.961, "c": 9.65}, "sites": [["Ca", "2a", 0, 0, 0], ["Ni", "4d", 0, 0.5, 0.25], ["Si", "4e", 0, 0, 0.369]], "relaxed_in": "r²SCAN", "starting_structure": "a calculated one from the Materials Project"}, "values": {"mean_charges_e": {"Ca": 1.38, "Ni": -0.56, "Si": -0.14}, "mean_basin_volumes_Å3": {"Ca": 12.4, "Ni": 14.7, "Si": 16.9}}, "ground_state": {"method": "r²SCAN", "program": "our DFT code", "energy_above_hull_meV_per_atom": 0, "magnetic_order": "none"}, "run_times": {"this_property": ["Our DFT code, r²SCAN single point with Bader charges (5 atoms, 1,125 k-points): 10 s on 4 vCPUs (AMD EPYC)."]}}